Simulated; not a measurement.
{"step": "SiH* → H* + Si*", "covered_by": "F*, 12 in the cell, or 11.8 a nm²", "face": "Ru(0001)", "about": "Part of a network of reactions for the thermal atomic layer deposition of Ru on itself. The slab was cut from the crystal at rev-vdW-DF2's lattice (a = 2.711, c = 4.276 Å), and is 6.4 Å thick, with its lowest 50% of atoms held. In rev-vdW-DF2's tests of this slab with Cl, CO and an adatom, a finer k-mesh than the energies' moved an energy of adsorption by up to 0.01 eV (0.5%), a wider cell (where the site was the same) by 0.01 eV (0.6%), and more held layers by 0.07 eV (3.3%), where the percentages are of those energies' mean size.", "method": "Plane-wave PAW DFT in our DFT code. rev-vdW-DF2 made the structures and vibrations, from starts that learned potentials proposed, and r²SCAN+rVV10, optB88-vdW and RPBE are single points on those structures. optB88-vdW is close kin to rev-vdW-DF2, so their agreement shows little. RPBE has no dispersion, so it binds large fragments too weakly, to the slab and to each other. A star marks what is adsorbed. Energies are electronic, with no zero-point energy unless they say so. PET-MAD ran with D3 dispersion. The slab is Ru64, with its lowest 32 atoms held, in a cell of 1.02 nm² by 22.5 Å, with a dipole correction. Its k-mesh is 2×2 shifted for structures and 3×3 shifted for energies, which are extrapolated from a Gaussian smearing of 0.2 eV. Each energy had a search for lower electronic states. rev-vdW-DF2's also tested for a magnet, and the other methods have spin only where it found one. In a bond or a structure the slab's atoms are marked (s) and the layer's (l), and z is from the slab's highest atom under the layer alone. Atoms count as bonded within 1.22 times the sum of their covalent radii plus 0.1 Å, and hollows of different stacking aren't told apart. Wavenumbers are with the slab held still, so by the reduced mass the stretch of a bond to one of its atoms is too low, by up to about half where that atom is much the lighter. The layer is held still too, so the stretch of a heavy atom's bond to one of its light atoms can be several times too low. The layer's copies are spectators, and whatever the equation names is added to them. Every structure has that same count, which stay whole on the slab but are arranged anew, and its energy is taken against the layer alone, as its own search arranged it, which needn't be the lowest way. What is added can squeeze the spectators into the rest of a small cell, which can cost more than on a wide face at this coverage. Only a metal atom that is added, bare or in a complex, may bond to spectators, and not if one of its ligands is their like. Any other bond to one counts as another species, and so as another step. Whether such a layer would form, or last at a process's temperature, isn't tested here. Each reactant and product is at its lowest found, in a cell of its own with the whole layer.", "the_layer_alone_in_rev-vdW-DF2": {"copies_by_their_bonds": {"F to 3 Ru": 8, "F to 1 Ru": 4}}, "search": "The learned potential PET-MAD began 18 scans and 40 guesses with the bonds half made, tried tops in 64 further arrangements of the spectators, and refined the lowest. DFT tried 2 of its lowest paths, and a lower one may exist. Moves between sites, of the spectators too, are taken to be faster than the step.", "known_errors": ["Against 15 barriers of small molecules on Ru, Rh, Ir and NiAl, derived from measurements (three are those of functionals that match molecular beams, one of them RPBE), the mean absolute error was 0.41 eV (46% of the mean size) in rev-vdW-DF2, 0.50 (55%) in r²SCAN+rVV10, 0.35 (39%) in optB88-vdW and 0.16 (18%) in RPBE. On average rev-vdW-DF2 put the 7 from the gas 0.56 eV (77%) too low, the 5 splittings on the surface 0.29 eV (31%) too low and the 3 recombinations 0.28 eV (22%) too high. In rev-vdW-DF2, 29 differences between them of over 0.2 eV (0.87 on average) were 58% off, and 86% had the right sign. So rev-vdW-DF2 missed our pass mark (0.2 eV and 25%, with differences under 50% off and 85% right in sign). RPBE met it. Trends between faces are barely tested. No measured case had a halogen, a precursor or a large ligand, or was on Mo or a silicide.", "That check is of clean faces. Among spectators only two values were checked, water's binding among O on Ru and CO's barrier to burning among O on Rh (with 0.44 of a layer, against the measured 0.5), and the mean absolute error was 0.18 eV (20% of the mean size) in rev-vdW-DF2, 0.33 (37%) in r²SCAN+rVV10, 0.18 (21%) in optB88-vdW and 0.27 (30%) in RPBE. These are too few for a pass.", "A lower arrangement may exist. A fragment that is no step's reactant has seldom had such a start.", "Of 161 random states and tops on covered faces, a search twice as long from another seed found one lower by over 0.1 eV for 29 (18%), by 1.12 eV at most, and only a higher one for 25. It found one for 1 of the 2 that had none.", "In 14 random cases with no spin in the narrower cells, VASP's r²SCAN+rVV10 gave the saddles' heights over their two ends within 0.008 eV of this program's on average (1.0% of their mean size), and 0.04 eV at worst."], "outcome": "On the lowest proposed path DFT couldn't converge this step's saddle, so the barrier is only an estimate, which may be too high or too low. The top is no stationary point: DFT relaxed it with its reacting coordinates held where PET-MAD's path was highest, and with springs on any other bond within the adsorbate that was about to part. ", "top_above_the_reactants_eV": {"clean": {"rev-vdW-DF2": 0.1, "r²SCAN+rVV10": 0.11, "optB88-vdW": 0.14, "RPBE": 0.19}}, "top_above_the_products_eV": {"clean": {"rev-vdW-DF2": 0.34, "r²SCAN+rVV10": 0.36, "optB88-vdW": 0.32, "RPBE": 0.3}}, "reaction_energy_eV": {"covered": {"rev-vdW-DF2": 0.1, "r²SCAN+rVV10": 0.59, "optB88-vdW": 0.17, "RPBE": 0.05, "range": "0.54 eV, 237% of their mean size (0.49 eV without RPBE)", "signs": "agree"}, "clean": {"rev-vdW-DF2": -0.24, "r²SCAN+rVV10": -0.25, "optB88-vdW": -0.18, "RPBE": -0.11}}, "in_rev-vdW-DF2": {"apart": {"SiH*": "Si to 3 Ru", "H*": "H to 3 Ru", "Si*": "Si to 3 Ru"}, "at_the_top": {"bonds_to_the_slab_Å": {"Si1–Ru(s)": [2.42, 2.42, 2.44], "H2–Ru(s)": [1.68, 1.82]}, "bader_charge_e": 0.73, "bader_charges_e": {"Si1": 0.81, "H2": -0.08}, "work_function_eV": {"the_layer_alone": 7.5, "with_it": 7.28}, "wavenumbers_cm-1": "103 180 219 296 984 1605", "to_the_nearest_spectators_Å": ["H2–F(l) 2.09", "H2–F(l) 2.36", "Si1–F(l) 2.83"], "structure_Å": "Si1 0.00 0.00 1.84; H2 -1.31 1.88 1.06; Ru(s) -1.43 -0.68 0.00; Ru(s) 1.42 -0.70 0.01; Ru(s) 0.06 1.71 0.10; Ru(s) -2.78 1.68 0.01; F(l) -3.20 1.61 1.91; F(l) -1.39 4.10 1.85; F(l) -0.34 -2.81 1.87"}}, "doubts": ["Some of these results are doubtful; see the notes after them."], "notes_on_the_results": {"doubts": ["In rev-vdW-DF2 2 of 5 starts of SiH* didn't stay as they were. The lowest of those bonded to a spectator, or changed or pushed off one, 0.87 eV below the given state, which may be short-lived.", "Another path has a saddle in rev-vdW-DF2, at +0.68 eV from this top."]}, "run_times": ["a search for a fragment's layers with the learned potential PET-MAD (88 atoms): 1,569 s on 16 vCPUs (AMD EPYC).", "anneals by molecular dynamics, and relaxations with a learned potential, and not DFT (76 atoms): 120 s on one shared H100.", "relaxations with a learned potential, and not DFT (76 atoms): 2 s on one shared H100.", "rev-vdW-DF2 relaxation of a slab in our DFT code, 4 runs (76 atoms): 44 to 110 s each on 16 vCPUs (AMD EPYC).", "rev-vdW-DF2 single point on a slab in our DFT code, with a search for lower electronic states, 3 runs (76 to 78 atoms): 32 to 373 s each on 16 vCPUs (AMD EPYC, Intel Xeon).", "a search for a fragment's poses with the learned potential PET-MAD (66 atoms): 82 s on 16 vCPUs (AMD EPYC).", "a search for a step's saddles with the learned potential PET-MAD, 2 runs (66 to 78 atoms): 411 to 1,128 s each on 16 vCPUs (AMD EPYC).", "a search for a fragment's poses among spectators with the learned potential PET-MAD (78 atoms): 303 s on 16 vCPUs (AMD EPYC).", "rev-vdW-DF2 search for a saddle and its ends in our DFT code, with the learned potential PET-MAD choosing the steps (78 atoms): 1,916 s on 16 vCPUs (AMD EPYC).", "r²SCAN+rVV10 single point on a slab in our DFT code, with a search for lower electronic states, 2 runs (76 to 78 atoms): 122 to 175 s each on 16 vCPUs (AMD EPYC).", "optB88-vdW single point on a slab in our DFT code, with a search for lower electronic states, 2 runs (76 to 78 atoms): 39 to 76 s each on 16 vCPUs (AMD EPYC, Intel Xeon).", "RPBE single point on a slab in our DFT code, with a search for lower electronic states, 2 runs (76 to 78 atoms): 29 to 35 s each on 16 vCPUs (AMD EPYC).", "rev-vdW-DF2 force constants of an adsorbate by finite differences in our DFT code (78 atoms): 472 s on 16 vCPUs (Intel Xeon)."]}